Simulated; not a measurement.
{"formula": "Sr2ZnRhO6", "space_group": "P2_1/c", "property": "refractive index and optical absorption", "method": {"name": "r²SCAN by independent particles, moved to HSE06's gap, without excitons, local fields, phonons or spin–orbit coupling", "program": "dft", "known_error": "We have no test on magnets, and in our tests on 54 other crystals with direct gaps over 1.2 eV, it missed the refractive index measured below the gap by 3% on average."}, "notes": ["The onsets share the error of HSE06's gap. In our one test on a magnet of a 4d or 5d metal HSE06's gap was about 2 eV wider than the measured one, and in 44 magnetic insulators of 3d metals it missed by 0.7 eV on average.", "The remaining notes are on the crystal's structure and ground state.", "r²SCAN can choose the wrong magnetic order, or give one to a crystal that really has none."], "caution": "Some of these results are doubtful; see the notes after them.", "structure": {"cell": {"a": 5.596, "b": 5.562, "c": 9.65, "beta": 125.36}, "sites": [["Sr", "4e", 0.2528, 0.0212, 0.7498], ["Zn", "2a", 0, 0, 0], ["Rh", "2d", 0.5, 0, 0.5], ["O", "4e", 0.2047, 0.0048, 0.2582], ["O", "4e", 0.2622, 0.7168, 0.0281], ["O", "4e", 0.3124, 0.2314, 0.0275]], "relaxed_in": "r²SCAN", "starting_structure": "a calculated one from the Alexandria database"}, "values": {"refractive_index_at_long_wavelengths": 3.09, "electronic_permittivity": 9.53, "refractive_index_at_589_nm": 2.17, "refractive_index_at_589_nm_by_polarisation": {"at 44° from b": 2.04, "at 39° from c": 2.19, "at 30° from a": 2.3}, "birefringence_at_long_wavelengths": 0.034, "birefringence_at_589_nm": 0.265, "abbe_number": null, "onset_of_direct_absorption_at_1_per_μm_eV": 1.4, "onset_above_band_gap_eV": 0.2, "onset_of_direct_absorption_at_10_per_μm_eV": 1.53, "direct_absorption_at_589_nm_per_μm": 41, "efficiency_of_an_ideal_solar_cell_0.5_μm_thick_by_direct_absorption_percent": 28.6}, "ground_state": {"method": "r²SCAN", "program": "dft", "energy_above_hull_meV_per_atom": 0, "magnetic_order": "antiferromagnetic"}, "notes_on_the_results": {"notes": ["Every transition is moved up by 0.72 eV, which makes the least direct gap 1.21 eV, as in HSE06. That is also its band gap.", "The transition across r²SCAN's least direct gap is forbidden or nearly so: its Kane energy 2|p|²/m is under 0.01 eV. No transition at that point up to 3.0 eV higher has a mean Kane energy of 1 eV.", "Some polarisation reaches 1 per μm at 1.38 eV, and at 1.48 eV all of them do, a spread of 0.11 eV. The first polarisation lies at 59° from c and the last at 43° from b, 84° apart.", "Up to 8 eV, the mean ε₂, smoothed, has peaks of 18 at 1.8 eV and 8.2 at 4.4 eV.", "Light of 589 nm lies above the direct gap, so the index there is the real part of a complex one, which we haven't tested and which can change fast with the wavelength. The mean index doesn't rise from 656 nm to 486, where it is 3.34 and 2.30, so it has no Abbe number.", "Sunlight (AM1.5G) offers 39.7 mA/cm² above the band gap of 1.21 eV, of which a film 500 nm thick on a mirror, with no reflection at its front, absorbs 34.2. With only the radiative loss of a perfect absorber with that gap, a film's efficiency would be 28.6%. That is as uncertain as the absorption near the edge.", "The shift exceeds the gap that it corrects, so the strength of the absorption near the edge is uncertain. Where that absorption is strong, the index is uncertain too, even at long wavelengths. In a magnet one shift for all transitions is crude, and those within an ion's own shell, which colour many such crystals, are missing.", "HSE06 can hold up moments and open a false gap in a compound of a 4d or 5d metal that is really a metal, as many ruthenates and molybdates are.", "The remaining notes are on the crystal's structure and ground state.", "Without a U, the gap in r²SCAN of a compound with moments on an open d shell can be several times too narrow.", "The ground state leaves out spin–orbit coupling, which is strong on Rh, and can change or remove the moments, and with them the order and any gap."]}, "run_times": {"this_property": ["HSE06 single point with band energies (40 atoms, 16 k-points, bands at 1 k-point, spin-polarised): 63 s on 32 vCPUs (AMD EPYC).", "r²SCAN single point with independent-particle optics, 2 runs (40 atoms, 96 k-points, spin-polarised): 1.9 min (1 k-point for the optics, 106 empty bands) and 87 min (170 empty bands) on 16 vCPUs (AMD EPYC).", "Together these used 24 vCPU-hours."]}}